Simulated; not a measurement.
{"formula": "Y3Cu2Ga4", "space_group": "C2/m", "property": "electric field gradients and quadrupole couplings", "method": {"name": "r²SCAN", "program": "dft", "known_error": "In our tests on 74 crystals, 83 quadrupole couplings of various elements lay typically 10% from the measured ones, and within 25% four times in five, though small ones can be far off."}, "notes": ["The gradients are for atoms at rest. Vzz is the tensor's principal value of largest size. A coupling is the size of eQVzz/h, for the isotope's tabulated quadrupole moment Q (Stone, IAEA, INDC(NDS)-0833, 2021). A site's number counts its element's sites in the structure's order."], "caution": "Some of these results are doubtful; see the notes after them.", "values": {"sites": {"Y1": {"Vzz_1e21_V_per_m2": -2.9, "asymmetry": 0.5}, "Y2": {"Vzz_1e21_V_per_m2": -3.11, "asymmetry": 0.55}, "Cu": {"Vzz_1e21_V_per_m2": 6.06, "asymmetry": 0.13, "Vzz_axis": "at 88° to its shortest bond (to Ga)", "isotope": "63Cu", "quadrupole_coupling_size_MHz": 32.2, "highest_NQR_line_MHz": 16.2}, "Ga1": {"Vzz_1e21_V_per_m2": 8.16, "asymmetry": 0.6, "isotope": "69Ga", "quadrupole_coupling_size_MHz": 33.8, "highest_NQR_line_MHz": 17.9}, "Ga2": {"Vzz_1e21_V_per_m2": 6.76, "asymmetry": 0.71, "isotope": "69Ga", "quadrupole_coupling_size_MHz": 27.9, "highest_NQR_line_MHz": 15.1}}}, "structure": {"cell": {"a": 10.444, "b": 4.317, "c": 8.306, "beta": 110.29}, "sites": [["Y", "2a", 0, 0, 0], ["Y", "4i", 0.3298, 0, 0.3443], ["Cu", "4i", 0.3983, 0, 0.7277], ["Ga", "4i", 0.0407, 0, 0.3701], ["Ga", "4i", 0.2711, 0, 0.927]], "relaxed_in": "r²SCAN", "starting_structure": "a calculated one from the Alexandria database"}, "ground_state": {"method": "r²SCAN", "program": "dft", "energy_above_hull_meV_per_atom": 1, "magnetic_order": "none"}, "notes_on_the_results": {"notes": ["By Löwdin's projections, Cu's d orbitals hold 9.68 electrons, and dxy + dx²−y² − (dxz + dyz)/2 − dz² is −0.04, with z along the axis of Vzz. These counts move charge from anions to cations, so they compare only between sites with like neighbours, and to about 0.03 electron. A positive imbalance makes Vzz more positive, but uneven p orbitals, which aren't counted, often outweigh it.", "At Y1, Y2, Ga1 and Ga2, a coarser mesh of k-points may change the gradient by up to a quarter, or by 0.04 × 10²¹ V/m² where it is small."]}, "run_times": {"this_property": ["r²SCAN single point with electric field gradients, 2 runs (9 atoms): 24 s (1,200 k-points) and 57 s (2,700 k-points) on 16 vCPUs (AMD EPYC).", "r²SCAN single point (9 atoms, 576 k-points): 23 s on 16 vCPUs (AMD EPYC).", "Together these used 28 vCPU-minutes."]}}